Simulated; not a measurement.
{"formula": "Li2TaNbO6", "space_group": "R3", "property": "point defect", "of": {"defect": "Ti on Nb's site"}, "method": {"name": "r²SCAN supercell at one k-point, searched from several starting structures in PBEsol, relaxed in VASP, given its energies by single points in our DFT code, corrected for its size, and set against HSE06's band edges, with VASP's changes of energy in a larger supercell of 190 atoms", "program": "VASP 6.6.1 for the supercells' structures, with our DFT code for their energies, our DFT code for the band edges and the permittivity, and pydefect 0.10.1 for the correction", "known_error": "Twenty-four acceptors' levels were 0.26 eV from measured ones on average, and mostly too deep; formation energies were 0.5 eV off for Schottky and Frenkel pairs, nearly all in halides, and a like calculation of neutral oxygen vacancies was 0.8 eV off; those tests had no larger supercell, with which 21 acceptors' error fell from 0.22 to 0.16 eV. All those tests but the oxygen vacancies' had VASP's energies for the supercells, and not our DFT code's. The cells weren't relaxed again in our DFT code, which would usually change the energies only slightly."}, "notes": ["Charges from +3 to −1 were calculated, in a supercell of 80 atoms whose images lie 10.3 Å apart. There, at one mean-value k-point, away from Γ, VASP relaxed 29 defect structures with PBEsol, and then, with r²SCAN, the best at each charge that the defect held. A relaxation stops, often at its first step in the second functional, once it is predicted to gain under 4 meV more in the first or 8 meV in the second, and that gain is counted. One that runs out of steps may have up to 50 meV left. The size correction (after Kumagai and Oba) uses a static permittivity of 29 to 41 by axis.", "Where Ti has a partly filled d or f shell, its levels are less sure, since r²SCAN misplaces such a shell.", "The remaining notes are on the crystal's structure and ground state.", "In a wide-gap oxide of Ti, V, Nb, Ta, Mo or W, the gap in r²SCAN is typically 0 to 15% below the measured edge of absorption, by our tests."], "caution": "Some of these results are doubtful; see the notes after them.", "structure": {"cell": {"a": 5.136, "c": 13.84}, "sites": [["Li", "3a", 0, 0, 0], ["Li", "3a", 0, 0, 0.4965], ["Ta", "3a", 0, 0, 0.7152], ["Nb", "3a", 0, 0, 0.2159], ["O", "9b", 0.0456, 0.3437, 0.7814], ["O", "9b", 0.0466, 0.7029, 0.2817]], "relaxed_in": "r²SCAN", "starting_structure": "an ordered model of a disordered alloy, made by putting other elements into a structure from the Materials Project or the Crystallography Open Database and relaxing it with the learned potential PET-OMat"}, "values": {"host_band_gap_eV": 5.1, "stable_charges": null, "transition_levels": [{"charges": "+3/+2", "above_valence_band_eV": 1.06, "below_conduction_band_eV": 4.04}, {"charges": "+2/+1", "above_valence_band_eV": null, "below_conduction_band_eV": null}, {"charges": "+1/-1", "above_valence_band_eV": null, "below_conduction_band_eV": null}], "formation_energy_with_fermi_level_at_valence_band_top_eV": {"+3": -1.73, "+2": -0.67, "+1": null, "-1": 3.01}, "formation_energy_with_fermi_level_in_mid_gap_eV": 0.46, "growth_for_these_energies": {"favours_the_defect": "most", "chemical_potentials_from_elements_at_0_K_eV": {"Ti": -7.78, "Nb": -7.61}, "in_equilibrium_with": ["O₂ gas at 1000 K and 1 bar", "solid LiTaO₃ from the Materials Project", "solid TiO₂ from the Materials Project", "solid Li₂TiO₃ from the Materials Project"]}, "unpaired_electrons": {"+3": 0, "+2": 1, "+1": 0, "-1": 0}}, "ground_state": {"method": "r²SCAN", "program": "our DFT code", "energy_above_hull_meV_per_atom": 2, "magnetic_order": "none"}, "notes_on_the_results": {"notes": ["Aligned by the mean electrostatic potential, HSE06's valence-band top lies 0.72 eV below r²SCAN's, and its conduction-band bottom 0.34 eV above r²SCAN's, whose gap is 4.03 eV with the supercell's settings. These values leave out spin–orbit coupling, which narrows the ground state's gap by 0.07 eV. Unless it is said below, a deep level stays put while those edges move, so its depth changes by that edge's shift.", "The formation energies and levels are from single points in our DFT code with r²SCAN, at the same k-point, on the structures that VASP relaxed: the perfect cell's and the defect's at charges of +3, +2, +1, 0 and −1, and also as the trapped hole distorts it. The elements' energies are our DFT code's too, as the chemical potentials are. The structures, the spins, the orbitals that decide which states count, the changes in the larger supercell and the relaxation that follows a capture are VASP's. So are r²SCAN's own gap and band edges above.", "With r²SCAN, VASP also relaxed the states that are stable or nearly so in a larger supercell, of 190 atoms whose images lie 13.7 Å apart, and corrected them likewise. That changed their energies by +0.10 eV at +3, +0.03 eV at +2, +0.04 eV at +1, −0.12 eV at 0, +0.01 eV at 0 with the hole trapped and +0.01 eV at −1. The results include those changes, while the structures, the relaxation that follows a capture and any other state's energy are the first cell's. Counting from the valence-band top, the first cell alone gave (+3/+2) at 1.13 eV; (+2/−1) at 1.23 eV. Not all of that is settled.", "At a charge of −1, it has 6 O at 1.87 to 2.10 Å, where Nb had 6 O at 1.89 to 2.11 Å. At a charge of +2, with one unpaired electron and 81% of the atoms' spin on two O, it has 6 O at 1.80 to 2.20 Å, where Nb had 6 O at 1.89 to 2.11 Å, and lies 0.4 Å off the site, and one O atom has moved 1.2 Å off its site. At a charge of +3, it has 5 O at 1.77 to 2.05 Å, where Nb had 6 O at 1.89 to 2.11 Å (of which 1 O is now 2.37 Å away), and lies 0.6 Å off the site, and one O atom has moved 1.5 Å off its site.", "These energies put the crystal 2 meV per atom above its competing phases of other formulas, which is within the functional's error, so it is taken as level with them, which narrows the chemical potentials' range or fixes them.", "The following capture's numbers are only for information, and aren't settled, since one of its two states is never stable. At a charge of 0 the defect can capture an electron from the conduction-band bottom, which frees 4.01 eV. The atoms then move, by 2.4 amu^½ Å in mass-weighted distance, and give 1.37 eV to phonons, so the emission peaks at 2.64 eV. Of that relaxation, 0.39 eV is the correction for the cell's size, mostly for the ions' polarisation beyond it. The motion and its forces are only those within the cell. By the forces that set off that motion, the phonons' mean energy is 58 meV, and so the Huang–Rhys factor is 24. That makes the band 0.66 eV wide at half its height in the cold, and 0.74 eV at 300 K. The two states' parabolas cross 1.3 eV up, which is the classical barrier to capture without light. Any error in HSE06's gap passes into these energies. This capture is at the level (0/−1), 1.09 eV above the valence-band top and 4.01 eV below the conduction-band bottom. That isn't among the levels above, since the state at a charge of 0 misses being stable by 0.13 eV where it comes nearest. In that state the hole traps itself. 74% of its orbital is on one O. The O's bond to Ti, of 1.87 Å, lengthens by 0.21 Å, its 2 bonds to Li, of 2.03 to 2.19 Å, change by between −0.02 and +0.29 Å, and its bond to Ta, of 2.04 Å, lengthens by 0.14 Å.", "The closed shell at a charge of +1 came out unstable beside a stable open one, from whose structure it wasn't started. So a lower form or spin of it may have been missed, and its energy and levels aren't settled.", "These numbers aren't settled, and are only for information. The charges that came out stable are +3, +2 and −1. With the Fermi level at the valence-band top, the formation energy came out at 0.70 eV at a charge of +1. Counted from the valence-band top, the runs put the level (+2/−1) at 1.23 eV.", "With the Fermi level at the valence-band top, the formation energy is 1.92 eV at a charge of 0. By these runs that charge is never stable.", "O₂ is taken as no richer than at 1000 K and 1 bar, and all else is at 0 K. With the Fermi level less than 0.58 eV above the valence-band top, or less than 2.09 eV below the conduction-band bottom, its energy is below zero, so it would form until it had pushed the Fermi level back.", "Its structure at a charge of +1 isn't described here, and may differ by bonds that are broken or made. This Ti has no valence electron left to give once the defect's charge is −1, so at +3 the further holes are on the host's atoms, some of which may have formed a new bond. Only the nearest neighbours are listed, so longer bonds may be left out. In such a compound of Nb and Ta, HSE06's gap may be too wide as well as too narrow, and the levels' depths err with it. The edges' error also passes into the formation energies of charged states, and of those with a shallow or localised carrier."]}, "run_times": {"this_property": ["Our DFT code, r²SCAN single point, 8 runs: from 5 s (10 atoms, 98 k-points) to 96 s (80 atoms, 1 k-point, spin-polarised) on 4 vCPUs, summing to 6.0 min.", "Our DFT code, HSE06 single point with band energies (10 atoms, 4×4×4 k-mesh, bands at 6 k-points): 18 s on 16 vCPUs (AMD EPYC).", "Our DFT code, r²SCAN single point with band energies, 2 runs (10 atoms, 6×6×6 k-mesh): 12 s (bands at 4 k-points) and 20 s (bands at 18 k-points) on 4 vCPUs (Intel Xeon).", "Our DFT code, r²SCAN DFPT Γ-point phonons, permittivity and Born charges with their ground state (10 atoms, 98 k-points, further k-points of its own for the field's response): 14 s on 16 vCPUs (AMD EPYC).", "pydefect, finite-size charge corrections, 42 runs: 1 to 4 s each on 4 vCPUs (AMD EPYC), summing to 1.7 min.", "Its runs, timed or not, include those on the perfect crystal, and any on an element, but not those behind its hull of competing phases."]}}